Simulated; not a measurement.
{"formula": "VAl13", "space_group": "C2/m", "property": "orbital make-up of the electronic states", "method": {"name": "r²SCAN, with Löwdin's projections of the states", "program": "our DFT code", "known_error": "In our tests on 61 crystals, our DFT code and VASP agreed within 0.05 eV on a centre and 1 point on a share nine times in ten, but another choice of orbitals often changes a share by 10 to 60% of itself, and typically moves a centre by 0.1 eV, or by 0.3 for an early metal's d and 0.7 for a metal's p."}, "notes": ["Our DFT code projects the states on free atoms' orbitals, made orthogonal by Löwdin's method, and our own script averages over energy, so counts and shares are approximate.", "A shell's centre is the mean energy of the middle 80% of its filled states, over all its element's atoms, and its marks are the means around their 10% and 90% points. Its count includes its share of the bonds, so a formally empty shell has one too.", "Energies are from the Fermi level, and states are counted down to −17 eV. A shell may have gaps between its marks, so its centre is a mean and needn't be a level. Weight in a distant band can pull a mark far out, and the centre too.", "Densities of states are of both spins, and are converged to about 5%, except beside narrow peaks and in dips. Those at the Fermi level are averaged over about 0.1 eV, so beside a steep edge they take in its tail.", "The rest of the states lies in shells that aren't named, such as most elements' outer s, or in no orbital, as between the atoms. Most metals' empty p shells aren't projected on, so their neighbours' counts and shares take in part of that weight."], "values": {"filled_shells": {"V 3d": {"electrons_per_atom": 4.3, "centre_eV": -1.89, "lower_mark_eV": -4.4, "upper_mark_eV": -0.3}, "Al 3p": {"electrons_per_atom": 2.1, "centre_eV": -4.34, "lower_mark_eV": -8.8, "upper_mark_eV": -0.9}}, "states_at_the_fermi_level_per_eV_per_atom": 0.38, "mean_states_per_eV_per_atom_in_ranges_from_the_fermi_level": {"−1.5 to 0 eV": 0.41, "−0.3 to 0 eV": 0.41, "0 to 0.3 eV": 0.37, "0 to 1.5 eV": 0.45}, "shares_at_the_fermi_level_percent": {"Al 3p": 53, "V 3d": 22, "the rest": 25}, "states_at_the_fermi_level_per_eV_per_atom_of_its_element": {"V 3d": 1.2, "Al 3p": 0.22}}, "structure": {"cell": {"a": 10.803, "b": 8.17, "c": 5.21, "beta": 103.06}, "sites": [["V", "2a", 0, 0, 0], ["Al", "2c", 0, 0, 0.5], ["Al", "4i", 0.2336, 0, 0.8967], ["Al", "4i", 0.3908, 0, 0.5851], ["Al", "8j", 0.0773, 0.2857, 0.8054], ["Al", "8j", 0.1791, 0.1775, 0.2995]], "relaxed_in": "r²SCAN", "starting_structure": "a calculated one from the Open Quantum Materials Database"}, "ground_state": {"method": "r²SCAN", "program": "our DFT code", "energy_above_hull_meV_per_atom": 68, "magnetic_order": "none"}, "notes_on_the_results": {"notes": ["Within 1.5 eV of the Fermi level the density of states, per eV and atom and averaged over about 0.1 eV, is highest (0.52) at +1.45 eV. Within 1.5 eV of the Fermi level it is lowest (0.32) at the lower end of that range."]}, "run_times": {"this_property": ["Our DFT code, r²SCAN single point with density of states (14 atoms, 252 k-points, 1,300-point k-mesh for the density of states): 21 s on 16 vCPUs (AMD EPYC)."]}}